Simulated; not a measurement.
{"formula": "Ta2Nb3Mo2", "space_group": "C2/m", "property": "plasma frequency and Fermi velocity", "method": {"name": "r²SCAN", "program": "The DFT code and BoltzTraP2 26.3.1", "known_error": "In our tests on 28 metals, its plasma frequencies missed the measured ones by 13% in the median and were mostly too high, most of all in the magnets Fe and FeSn, at 1.7 and 2.6 times the measured."}, "notes": ["BoltzTraP2 interpolated the bands from 10256 irreducible k-points. The sums over the Fermi surface are at 300 K, without spin–orbit coupling. The plasma frequency is Drude's, unscreened. All electrons are taken to have one mean free path λ, which isn't calculated. Correlations that make electrons heavier are left out."], "caution": "The crystal's structure or ground state is in some doubt; see the notes after the results.", "values": {"plasma_frequency_eV": 5.92, "rms_fermi_velocity_1e5_m_per_s": 5.08, "resistivity_times_mean_free_path_1e-16_ohm_m2": 7.75, "lowest_plasma_frequency_eV": 5.81, "highest_plasma_frequency_eV": 6.14, "resistivity_times_mean_free_path_along_best_axis_1e-16_ohm_m2": 7.3, "resistivity_times_mean_free_path_along_worst_axis_1e-16_ohm_m2": 8.07}, "structure": {"cell": {"a": 9.894, "b": 4.527, "c": 5.422, "beta": 95.69}, "sites": [["Ta", "4i", 0.4227, 0, 0.7119], ["Nb", "2a", 0, 0, 0], ["Nb", "4i", 0.2845, 0, 0.1586], ["Mo", "4i", 0.1391, 0, 0.5738]], "relaxed_in": "r²SCAN", "starting_structure": "a calculated one from the Alexandria database"}, "ground_state": {"method": "r²SCAN", "program": "dft", "energy_above_hull_meV_per_atom": 27, "magnetic_order": "none"}, "notes_on_the_results": {"notes": ["The plasma frequency is 6.14 eV at 13° from c, 5.82 along b and 5.81 at 13° from the normal to the bc plane, with a root mean square of 5.92. On their own k-mesh, these sums have 0.90 states per eV and atom at the Fermi level.", "The resistivity times λ is 7.30 × 10⁻¹⁶ Ω m² at 16° from c, 7.94 along b and 8.07 at 16° from the normal to the bc plane, with a harmonic mean of 7.75.", "The remaining notes are on the crystal's structure and ground state.", "Another structure of this formula, one from Alexandria in space group R-3m, lies 16 meV per atom below the crystal."]}, "run_times": {"this_property": ["r²SCAN single point with band energies, 16 runs (7 atoms, 384 k-points): from 7 s (bands at 473 k-points) to 36 s (bands at 1,212 k-points) on 16 vCPUs, summing to 4.3 min.", "BoltzTraP2, band interpolation and Boltzmann transport, 3 runs (7 atoms, 8 bands): from 5 s (182 irreducible k-points) to 12 s (1,318 irreducible k-points) on 4 vCPUs, summing to 25 s.", "BoltzTraP2, band interpolation and Boltzmann transport, 2 runs (7 atoms, 8 bands): 35 s (3,635 irreducible k-points) and 4.3 min (10,256 irreducible k-points) on 32 vCPUs (Intel Xeon).", "Together these used 3.8 vCPU-hours."]}}